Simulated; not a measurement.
{"formula": "K2Cr2GeSe6", "space_group": "C2/m", "property": "magnetic ordering temperature, exchange couplings and magnons", "method": {"name": "r²SCAN+rVV10 fit to collinear orders' energies, with a classical Monte Carlo", "program": "The DFT code and UppASD 6.0.2", "known_error": "On insulators in our tests, it came within a quarter of the measured ordering temperature for 8 of 17, and was mostly too high."}, "notes": ["The couplings are from the energies of collinear orders, with the relaxed crystal held. 15 runs were made, in cells of up to 22 atoms. The k-meshes have 36 to 81 points.", "The Curie–Weiss temperature is much rougher than an ordering temperature, and can have the wrong sign where couplings compete.", "A coupling's neighbours are the number of such pairs that an atom of its first site has, on average.", "With the same couplings, quantum spins S would have mean-field and Curie–Weiss temperatures (S + 1)/S times as large as these classical ones.", "For Cr, Mn, Fe and Ni, r²SCAN's couplings are about 1.2 to 2.2 times too strong (judging by Alaei et al., arXiv:2504.15764). Classical spins order too low, which partly hides that in the temperature.", "The remaining notes are on the crystal's structure and ground state.", "Without a U, the gap in r²SCAN+rVV10 of a compound with moments on an open d shell can be several times too narrow.", "r²SCAN+rVV10 can choose the wrong magnetic order, or give one to a crystal that really has none."], "caution": "Some of these results are doubtful; see the notes after them.", "structure": {"cell": {"a": 6.422, "b": 11.116, "c": 7.963, "beta": 105.42}, "sites": [["K", "4g", 0, 0.1674, 0], ["Cr", "4h", 0, 0.3326, 0.5], ["Ge", "2c", 0, 0, 0.5], ["Se", "4i", 0.2744, 0, 0.3182], ["Se", "8j", 0.2291, 0.1671, 0.6806]], "relaxed_in": "r²SCAN+rVV10", "starting_structure": "a calculated one from the Alexandria database"}, "values": {"neel_temperature_K": 29, "mean_field_temperature_K": 115, "curie_weiss_temperature_K": -1.9, "model_keeps_the_order": true, "magnon_bandwidth_meV": 40, "fastest_magnon_speed_km_per_s": 6.0, "mean_spins_with_what_they_induce_μB": {"Cr": 3.0}, "chief_couplings": [{"pair": "Cr–Cr", "distance_Å": 3.7, "neighbours": 2, "spins": "parallel", "J_meV": 11.6}, {"pair": "Cr–Cr", "distance_Å": 3.72, "neighbours": 1, "spins": "opposed", "J_meV": 7.4}, {"pair": "Cr–Cr", "distance_Å": 6.42, "neighbours": 6, "spins": "67% opposed", "J_meV": -4.3}, {"pair": "Cr–Cr", "distance_Å": 7.39, "neighbours": 1, "spins": "opposed", "J_meV": -5.3}]}, "ground_state": {"method": "r²SCAN+rVV10", "program": "dft", "energy_above_hull_meV_per_atom": 39, "magnetic_order": "antiferromagnetic"}, "notes_on_the_results": {"notes": ["They are fitted to E = −Σ J e·e over pairs of unit vectors, so a positive J favours parallel spins. There are 6 couplings, out to 8.0 Å, which take in those of longer bonds. Of the couplings, 1 is too small to tell from none, and taken as none. The fit has no separate term for one bond within that reach, at 7.42 Å, so its coupling is either missing or taken in by others. The fit misses the energies by 0.08 meV per spin, where those energies span 40 meV per spin.", "All of one atom's couplings add up to: Cr +29.7 meV. In such a sum each counts as positive where it favours this order. In the model, parallel spins lie 15 meV per spin above this order, with the structure held.", "In the model this order is stable against every small turn, so no spiral, canting or other order lies lower.", "In one direction its order has next to no stiffness, since its layers or chains are hardly coupled or since couplings cancel, and a lone layer or chain of such spins never quite orders. So the Monte Carlo's figure is only an estimate: the temperature at which the order spreads across the finite sample that was simulated, or across one of its layers. Whether and where the real crystal orders would depend on its anisotropy and on quantum fluctuations, which are left out. Couplings that oppose this order cancel 35% of those that favour it. The Monte Carlo's figure is sensitive to errors in that share.", "The magnons are from linear spin-wave theory without anisotropy. The long waves' speed in the slowest direction couldn't be settled."]}, "run_times": {"this_property": ["r²SCAN+rVV10 single point, 15 runs (spin-polarised): from 6 s (11 atoms, 81 k-points) to 79 s (22 atoms, 45 k-points) on 16 vCPUs, summing to 3.6 min.", "UppASD, classical Heisenberg Monte Carlo temperature scan with the model's ground state and spin waves (4 spins and 20 couplings per cell, supercells of some thousands of spins): 74 s on 16 vCPUs (AMD EPYC).", "Together these used 78 vCPU-minutes."]}}